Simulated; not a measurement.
{"formula": "Lu", "space_group": "P6_3/mmc", "property": "relaxed structure and ground state", "method": {"name": "r²SCAN+D3", "program": "dft", "in_general": "The crystal is relaxed with density functional theory in a plane-wave PAW code, using r²SCAN+D3, with spin. That is r²SCAN, a meta-GGA functional, with the D3(BJ) correction for dispersion forces. DFT starts from a learned potential's guess (PET-MAD or PET-OMat) where that lies near the starting structure, and from the starting structure too where the guess goes far. A few collinear magnetic orders are tried wherever a moment survives, and the relaxation keeps the starting symmetry unless such an order lowers it. All this is at 0 K, for perfectly ordered crystals, without zero-point energy, spin–orbit coupling or a Hubbard U. D3 adds an attraction between pairs of atoms, whose strength goes by their elements and their numbers of neighbours. It is used with Becke–Johnson damping and without its three-body term. D4 has one, but its pair terms differ too, since they depend on charges and have other fitted numbers. In the binding between layers, chains or molecules, that difference outweighed the triples in about half of 38 crystals that we compared. For some elements the pairs' strength can change abruptly with the number of neighbours, which put steps of up to 75 meV per atom in the energies of their measured crystals as we scaled the cells. Such steps turned up with Cr, Mn, Fe, Co, Ni, Ge, Mo, Tc, Ru, Pd, In, Sn, W, Re, Tl and Pb, though seldom with some of them."}, "values": {"volume_Å3_per_atom": 28.73, "density_g_per_cm3": 10.11, "formation_energy_eV_per_atom": 0.0, "band_gap_eV": 0.0, "magnetic_order": "ferromagnetic", "net_spin_moment_μB_per_formula_unit": 0.57, "largest_atomic_spin_moment_μB": 0.32}, "structure": {"cell": {"a": 3.453, "c": 5.563}, "sites": [["Lu", "2c", "1/3", "2/3", 0.25]], "relaxed_in": "r²SCAN+D3", "starting_structure": "a measured one from the Crystallography Open Database", "before_relaxation": {"space_group": "P6_3/mmc", "cell": {"a": 3.51, "c": 5.567}, "sites": [["Lu", "2c", "1/3", "2/3", 0.25]]}}, "measured": ["Measured at an unlisted temperature: a = 3.510 Å and c = 5.567 Å (Harris and Raynor, Journal of the Less-Common Metals 17, 336, 1969; COD 1538083). The relaxed volume is 3.3% smaller."], "notes_on_the_results": {"notes": ["Relaxed Lu: space group P6_3/mmc, 2 atoms in the primitive cell, 28.73 Å³ per atom, 10.11 g/cm³", "Neighbours: Lu has 12 Lu (6 at 3.42 and 6 at 3.45 Å) [anticuboctahedron].", "Formation energy: 0.000 eV per atom, from hcp Lu (space group P6_3/mmc, ferromagnetic in r²SCAN+D3, unlike the real metal; the moments lower it by about 25 meV per atom).", "Magnetism: ferromagnetic, with a net moment of 0.57 μB per formula unit (μ₀M = 0.233 T). The moments within atomic spheres, whose radii are about 0.4 of each atom's shortest bond and so grow with it, are Lu 0.32 μB.", "This is the lowest state found from seven collinear starts. On the structure relaxed from parallel spins, rougher runs with fewer k-points give the states these energies in meV per Lu, by the share of Lu–Lu pairs that are opposed: parallel, 0; half at 3.42 Å (0.2 μB on Lu), +13.0; no moments, +30. With each relaxed and with the full k-points, the best other state lies 10.6 meV per Lu higher.", "Band gap (r²SCAN+D3): none, so it is a metal. The density of states at the Fermi level, averaged over about 0.1 eV, is 0.82 per eV per atom. Its spin polarisation is 7%, in favour of the minority spin."]}, "run_times": {"this_calculation": ["r²SCAN+D3 single point, 8 runs: from 4 s (2 atoms, 1,152 k-points, light settings) to 86 s (4 atoms, 576 k-points, spin-polarised, light settings) on 4 vCPUs, summing to 5.0 min.", "r²SCAN+D3 relaxation (2 atoms, 2,025 k-points, spin-polarised, 4 steps): 48 s on 4 vCPUs (AMD EPYC).", "r²SCAN+D3 relaxation, 4 runs (spin-polarised): from 22 s (4 atoms, 484 k-points, 4 steps) to 3.9 min (4 atoms, 2,166 k-points, 5 steps) on 16 vCPUs (AMD EPYC), summing to 5.3 min.", "r²SCAN+D3 single point with band energies (2 atoms, 4,332 k-points, bands at 300 k-points, spin-polarised): 46 s on 4 vCPUs (AMD EPYC).", "s-dftd3, D3 dispersion energies at several volumes (2 atoms): 1 s on 4 vCPUs (Intel Xeon).", "Together these used 1.9 vCPU-hours."]}}